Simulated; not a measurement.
{"formula": "RbCl", "space_group": "Fm-3m", "property": "the electronic and static permittivities, Born charges and optical vibrations at Γ", "method": {"name": "the dielectric response, starting from the crystal as relaxed in HSE06+D3", "program": "our DFT code", "run_in": "HSE06+D3", "as_run": ["Our DFT code calculated the response to a field and the vibrations at Γ by perturbation theory in HSE06+D3, for the relaxed crystal."], "by_quantity": ["birefringence: HSE06+D3, of the electrons alone, at long wavelengths; in size", "refractive index: HSE06+D3, of the electrons alone, at long wavelengths"], "in_general": "Perturbation theory gives the electronic permittivity and, except in most magnets, the Born charges. Where it can't take the ground state's functional, another stands in. Harmonic vibrations give the ions' part. Against measurements, r²SCAN's electronic permittivity was typically 5% off (HSE06's 2%), at worst 31% high or 66% low, and the top frequency 3%. Across 120 crystals, r²SCAN's static permittivity was typically 4% off below 20, and 21% above. Our DFT code gives the electrons' response and force constants. A repeat uses VASP. Our own scripts take slopes where runs give only forces or Berry phases, impose symmetry and sum rules, find the modes, and apply Gonze and Lee's formulas."}, "notes": ["Our DFT code calculated the response to a field and the vibrations at Γ by perturbation theory in HSE06+D3, for the relaxed crystal."], "values": {"electronic_permittivity": 2.27, "static_permittivity": 4.7, "refractive_index": 1.507, "birefringence": 0, "lowest_optical_vibration_at_Γ_in_cm⁻¹": 126, "highest_vibration_at_Γ_without_the_longitudinal_shift_in_cm⁻¹": 126, "highest_vibration_at_Γ_with_the_longitudinal_shift_in_cm⁻¹": 181}, "structure": {"cell": {"a": 6.503}, "sites": [["Rb", "4a", 0, 0, 0], ["Cl", "4b", 0.5, 0.5, 0.5]], "relaxed_in": "HSE06+D3", "starting_structure": "a measured one from the Crystallography Open Database"}, "notes_on_the_results": {"notes": ["Electronic permittivity ε∞, with the ions held: 2.27. Well below the gap and above the vibrations, the mean gives a refractive index of 1.507.", "Born charges in e, as means over directions: Rb +1.16, Cl −1.16.", "Static permittivity, with the ions free and the cell held: 4.69. The ions' part comes from the vibration at 126 cm⁻¹, whose kinetic energy is 71% Cl and 29% Rb.", "Optical vibrations at Γ, without the longitudinal shift, in cm⁻¹: 126* (×3). Those marked * are infrared-active. With the field that a long polar wave brings, the highest frequency in any direction is 181 cm⁻¹."]}, "run_times": {"this_calculation": ["Our DFT code, HSE06+D3 DFPT Γ-point phonons with their ground state (2 atoms, 5×5×5 k-mesh): 12 s on 16 vCPUs (Intel Xeon).", "Our DFT code, HSE06 single point (2 atoms, 4×4×4 k-mesh): 21 s on 16 vCPUs (Intel Xeon).", "Our DFT code, HSE06 DFPT permittivity and Born charges with their ground state (2 atoms, 4×4×4 k-mesh, 4×4×4 k-mesh for the field's response in a reduced basis, 3×3×3 k-mesh for the exact exchange in that response): 58 s on 16 vCPUs (Intel Xeon).", "Together these used 24 vCPU-minutes."]}}